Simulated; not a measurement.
{"subject": "A step of wet etching: the Si–O bond of SiF₃–OSi(OH)F₂, attacked in water by HF with H₃O⁺, with 3 further water molecules", "context": "The cluster is a free molecule that stands for one site of SiO₂, with no lattice to hold it. The etchant is met in acidified HF. Clusters and etchants are crossed systematically, so this needn't be a workable etch, and one step's rate isn't a film's etch rate.", "cluster_smiles": "O[Si](F)(F)[O:2][Si:1](F)(F)F", "etchant_smiles": "[FH:3].[OH3+]", "numbered_atoms": "1 is the centre, 2 leaves it, and 3 or an atom like it attacks. Protons on N, O, S and halogens are free to move, so the names are of the starting forms.", "total_charge": 1, "method": {"search": "A learned potential (OrbMol-v2), with a correction for the solvent that we fitted to DFT, searched at random for the complexes, intermediates and saddles, with protons passing directly or by way of the other molecules. It kept only paths on which the named etchant breaks the named bond, though a water may bind the centre too, and which leave the cluster's other bonds whole. So an attack by another of the molecules, on another bond or on a capping group may be faster. Most of that search ran on a quicker network that we taught to copy the potential, which then refined the lowest. All structures are closed shells, so no path by way of radicals, or of the solid's own electrons and holes, was searched.", "structures_and_vibrations": "B3LYP-D4 in PySCF, in a C-PCM continuum of water with SMD's radii (but at least 2 Å for metals), then converged the lowest candidates, followed each saddle downhill to both its ends by relaxations in short steps, and gave the vibrations, by differences of its forces. Its basis is def2-SVP on H to F, and def2-TZVP on heavier atoms without the main groups' f functions, with diffuse functions on N, chalcogens and halogens. Every structure, vibration and energy here is from DFT or beyond. ", "energies": "Final energies are single points by PySCF, in the def2-TZVPD basis with density fitting, in SMD's continuum of water at 25 °C, with SMD18's radii for Br and I and at least 2 Å for each metal. Elements past Kr have def2's scalar-relativistic core potentials, and there is no other relativity, no spin–orbit coupling and no counterpoise correction. The second continuum is C-PCM, with 1.2 times the van der Waals radii (1.32 Å for H, and at least 2.4 Å for metals) and no surface tensions. The values in a vacuum are on the same structures. There most ions with two or more negative charges don't bind their last electrons, which only the basis holds in. CCSD(T) is a composite estimate of its basis limit in a vacuum, with ωB97M-V's solvation energy added: Hartree–Fock in quadruple zeta, MP2's correlation extrapolated from triple and quadruple zeta (both by PySCF), and Psi4's DLPNO-CCSD(T) less its local MP2 in triple zeta, with its normal cut-offs, but for a tight one on pairs and looser ones on triples. The bases are jun-cc-pV(n+d)Z for H, B to F and Al to Cl, cc-pwCVnZ for the d block, and aug-cc-pwCVnZ less its highest diffuse shell for the heavier p block, with core potentials from Cu on. The d block's outer cores and the heavier p block's d shells are correlated, and other cores are frozen. On 14 small reactions of ours, the local approximation was 0.014 eV (0.6% of their mean size) from canonical CCSD(T) on average, and at most 0.04 eV (3%), and bound every complex a little too weakly.", "charges_and_bond_orders": "Charges, Wiberg's bond orders (both in intrinsic atomic orbitals) and frontier levels are ωB97M-V's in SMD. Atoms are numbered by their lines in that point's own structure, and angles are in degrees.", "free_energies": "A free energy adds to each method's energy the zero-point and thermal terms of a rigid rotor and harmonic oscillator, with Grimme's free-rotor entropy for soft modes, at 1 mol/L. Each state is the lowest arrangement that was found for it, with no symmetry number or entropy of conformers, so values are for one bond. Changes of conformer and of hydrogen bonds, the moves of protons away from an intermediate's centre or within the reactants' and products' complexes, and a metal's uptake of water are all taken to be fast.", "barriers_and_rates": "The barrier is the largest rise in free energy along the path, from the separate reactants, their complex, or any intermediate that is reached before that rise's top. B3LYP-D4, with estimated thermal terms, judges which minima off the path are so reached. But where such a minimum seemed deep enough to raise the barrier, and its way in lay within about 30 kJ/mol of that top, ωB97M-V at 25 °C settles it for all methods. Every method's barrier is along the path that is lowest by ωB97M-V, which needn't be its own lowest. Rates are Eyring's, with no tunnelling or recrossing. The continuum is that of pure water at 25 °C at every temperature, which is a rough stand-in for a hot or concentrated bath, and its own entropy is counted in the energy. Bringing molecules together costs a gas's entropy here, so a barrier from the separate reactants probably grows too fast with temperature, by roughly 15 kJ/mol in 100 K, and these rates give no reliable activation energy."}, "known_errors": "These calculations missed their check against measurements, in every method. On 31 measured rates of molecules in water, ωB97M-V's barriers are 13 kJ/mol (17%) off on average, which is over a hundredfold in rate. It orders 49 of 53 clearly different pairs of molecules' rates rightly, but its differences are about as far off as the measured ones are large. Against 19 etch rates of Si, Ge and their compounds, each taken as one site's barrier, it's 27 kJ/mol (30%) off, and orders only 16 of 21 clear pairs rightly, so it doesn't predict selectivities. Its 22 activation energies are 30 kJ/mol (51%) too low on average. No molecule tested an oxidation, fluoride's attack on Si, or any bond of Si or Ge but Si–O, and nothing tested HfO₂, ZrO₂, a low-k film or any III–V compound but AlN. For Si–O bonds, ωB97M-V's barriers are 13 kJ/mol (19%) too high on average for four methylsiloxanes with H₃O⁺ and OH⁻, but 30 (30%) too low against six etch rates of silica. In our own tests, three new searches in place of the one, with an earlier and less thorough way of following them up, moved 102 barriers by 4 kJ/mol (6%) on average, 13 of them by over 10, and by at most 26. Converging and vibrating the structures again in a triple-zeta basis on every atom moved 21 smaller cases' barriers by 1.2 kJ/mol (1.4%) on average, and by at most 4. The forces leave out the grid's response. Adding it, on a finer grid, moved 34 structures' free energies by 0.3 kJ/mol on average (0.4% of a typical barrier), and by at most 3.", "separate_reactants": {"about": "The zero of every level is the cluster alone at 1 mol/L, and the etchant together with its waters at 1 mol/L, each in the continuum. That leaves out the coming together of HF and H₃O⁺ from a dilute bath, whose free energy is +21 kJ/mol by ωB97M-V at 1 mol/L, from three waters round each.", "cluster": {"centre": "Si6", "centre's_charge": 2.18, "centre's_neighbours": [{"atoms": "Si6–O5", "group": "O(Si), which leaves", "length_ang": 1.583, "bond_order": 0.75, "charge": -1.03, "hydrogen_bonds_accepted": 0}, {"atoms": "Si6–F7", "group": "F", "length_ang": 1.579, "bond_order": 0.67, "charge": -0.56, "hydrogen_bonds_accepted": 0, "angle_from_the_leaving_atom": 111}, {"atoms": "Si6–F8", "group": "F", "length_ang": 1.579, "bond_order": 0.67, "charge": -0.56, "hydrogen_bonds_accepted": 0, "angle_from_the_leaving_atom": 111}, {"atoms": "Si6–F9", "group": "F", "length_ang": 1.579, "bond_order": 0.67, "charge": -0.56, "hydrogen_bonds_accepted": 0, "angle_from_the_leaving_atom": 111}], "highest_filled_eV": -12.873, "lowest_empty_eV": 0.439, "imaginary_modes_counted_as_real_per_cm": ["33i", "20i"]}, "etchant_with_its_waters": {"molecules": "HF + H₃O⁺ + 3 H₂O", "highest_filled_eV": -12.274, "imaginary_modes_counted_as_real_per_cm": ["30i"]}}, "mechanism": "associative: the centre takes a new group, and the bond breaks afterwards", "lowest_path_found": [{"point": "the reactants' complex", "molecules": "Si₂HO₂F₅ + HF + H₃O⁺ + 3 H₂O", "free_energy_at_25_C_kJ_per_mol": {"ωB97M-V": 26.2, "PBE0-D3(BJ)": 26.9, "r²SCAN-D4": 24.4, "LC-ωPBE-D3(BJ)": 29.2, "ωB97M-V in C-PCM": 39.8}, "energy_without_thermal_terms_by_ωB97M-V_kJ_per_mol": -41.0, "centre": "Si6", "centre's_charge": 2.16, "centre's_neighbours": [{"atoms": "Si6–O5", "group": "O(Si), which leaves", "length_ang": 1.584, "bond_order": 0.75, "charge": -1.02, "hydrogen_bonds_accepted": 0}, {"atoms": "Si6–F7", "group": "F", "length_ang": 1.578, "bond_order": 0.67, "charge": -0.56, "hydrogen_bonds_accepted": 0, "angle_from_the_leaving_atom": 113}, {"atoms": "Si6–F8", "group": "F", "length_ang": 1.583, "bond_order": 0.67, "charge": -0.56, "hydrogen_bonds_accepted": 0, "angle_from_the_leaving_atom": 110}, {"atoms": "Si6–F9", "group": "F", "length_ang": 1.578, "bond_order": 0.67, "charge": -0.56, "hydrogen_bonds_accepted": 0, "angle_from_the_leaving_atom": 112}]}, {"point": "saddle 1", "what": "Between the two ends of its descents, Si6–F10 forms.", "unstable_mode_per_cm": "104i", "that_mode_mostly_changes": ["Si6–F10"], "free_energy_at_25_C_kJ_per_mol": {"ωB97M-V": 40.4, "PBE0-D3(BJ)": 43.0, "r²SCAN-D4": 37.1, "LC-ωPBE-D3(BJ)": 44.7, "ωB97M-V in C-PCM": 57.7}, "energy_without_thermal_terms_by_ωB97M-V_kJ_per_mol": -35.3, "centre": "Si6", "centre's_charge": 2.12, "centre's_neighbours": [{"atoms": "Si6–O5", "group": "O(Si), which leaves", "length_ang": 1.597, "bond_order": 0.72, "charge": -1.02, "hydrogen_bonds_accepted": 0}, {"atoms": "Si6–F7", "group": "F", "length_ang": 1.587, "bond_order": 0.66, "charge": -0.57, "hydrogen_bonds_accepted": 0, "angle_from_the_leaving_atom": 117}, {"atoms": "Si6–F8", "group": "F", "length_ang": 1.611, "bond_order": 0.62, "charge": -0.59, "hydrogen_bonds_accepted": 0, "angle_from_the_leaving_atom": 103}, {"atoms": "Si6–F9", "group": "F", "length_ang": 1.588, "bond_order": 0.66, "charge": -0.57, "hydrogen_bonds_accepted": 0, "angle_from_the_leaving_atom": 117}, {"atoms": "Si6–F10", "group": "F", "length_ang": 2.319, "bond_order": 0.17, "charge": -0.58, "hydrogen_bonds_accepted": 2, "angle_from_the_leaving_atom": 81}]}, {"point": "intermediate 1", "what": "an adduct", "molecules": "Si₂HO₂F₆⁻ + 2 H₃O⁺ + 2 H₂O", "free_energy_at_25_C_kJ_per_mol": {"ωB97M-V": 14.3, "PBE0-D3(BJ)": 18.7, "r²SCAN-D4": 15.4, "LC-ωPBE-D3(BJ)": 19.5, "ωB97M-V in C-PCM": 42.9}, "energy_without_thermal_terms_by_ωB97M-V_kJ_per_mol": -70.1, "centre": "Si6", "centre's_charge": 2.07, "centre's_neighbours": [{"atoms": "Si6–O5", "group": "O(Si), which leaves", "length_ang": 1.657, "bond_order": 0.65, "charge": -1.02, "hydrogen_bonds_accepted": 0}, {"atoms": "Si6–F7", "group": "F", "length_ang": 1.639, "bond_order": 0.59, "charge": -0.58, "hydrogen_bonds_accepted": 1, "angle_from_the_leaving_atom": 120}, {"atoms": "Si6–F8", "group": "F", "length_ang": 1.623, "bond_order": 0.62, "charge": -0.59, "hydrogen_bonds_accepted": 0, "angle_from_the_leaving_atom": 120}, {"atoms": "Si6–F9", "group": "F", "length_ang": 1.664, "bond_order": 0.55, "charge": -0.63, "hydrogen_bonds_accepted": 0, "angle_from_the_leaving_atom": 92}, {"atoms": "Si6–F10", "group": "F", "length_ang": 1.735, "bond_order": 0.47, "charge": -0.59, "hydrogen_bonds_accepted": 1, "angle_from_the_leaving_atom": 91}]}, {"point": "saddle 2", "what": "Between the two ends of its descents, Si6–O13 forms.", "unstable_mode_per_cm": "58i", "that_mode_mostly_changes": ["Si6–O13"], "free_energy_at_25_C_kJ_per_mol": {"ωB97M-V": 30.5, "PBE0-D3(BJ)": 41.1, "r²SCAN-D4": 32.4, "LC-ωPBE-D3(BJ)": 37.3, "ωB97M-V in C-PCM": 54.7}, "energy_without_thermal_terms_by_ωB97M-V_kJ_per_mol": -50.6, "centre": "Si6", "centre's_charge": 2.05, "centre's_neighbours": [{"atoms": "Si6–O5", "group": "O(Si), which leaves", "length_ang": 1.686, "bond_order": 0.61, "charge": -1.02, "hydrogen_bonds_accepted": 0}, {"atoms": "Si6–F7", "group": "F", "length_ang": 1.714, "bond_order": 0.48, "charge": -0.58, "hydrogen_bonds_accepted": 1, "angle_from_the_leaving_atom": 87}, {"atoms": "Si6–F8", "group": "F", "length_ang": 1.64, "bond_order": 0.59, "charge": -0.6, "hydrogen_bonds_accepted": 0, "angle_from_the_leaving_atom": 147}, {"atoms": "Si6–F9", "group": "F", "length_ang": 1.623, "bond_order": 0.6, "charge": -0.6, "hydrogen_bonds_accepted": 0, "angle_from_the_leaving_atom": 107}, {"atoms": "Si6–F10", "group": "F", "length_ang": 1.673, "bond_order": 0.54, "charge": -0.62, "hydrogen_bonds_accepted": 0, "angle_from_the_leaving_atom": 90}, {"atoms": "Si6–O13", "group": "OH₂", "length_ang": 2.824, "bond_order": 0.07, "charge": -0.67, "hydrogen_bonds_accepted": 1, "angle_from_the_leaving_atom": 75}]}, {"point": "intermediate 2", "what": "an adduct", "molecules": "Si₂H₃O₃F₆⁻ + 2 H₃O⁺ + H₂O", "free_energy_at_25_C_kJ_per_mol": {"ωB97M-V": 20.3, "PBE0-D3(BJ)": 36.0, "r²SCAN-D4": 24.9, "LC-ωPBE-D3(BJ)": 27.9, "ωB97M-V in C-PCM": 49.3}, "energy_without_thermal_terms_by_ωB97M-V_kJ_per_mol": -66.3, "centre": "Si6", "centre's_charge": 1.99, "centre's_neighbours": [{"atoms": "Si6–O5", "group": "O(Si), which leaves", "length_ang": 1.708, "bond_order": 0.57, "charge": -1.02, "hydrogen_bonds_accepted": 0}, {"atoms": "Si6–F7", "group": "F", "length_ang": 1.721, "bond_order": 0.47, "charge": -0.58, "hydrogen_bonds_accepted": 1, "angle_from_the_leaving_atom": 94}, {"atoms": "Si6–F8", "group": "F", "length_ang": 1.665, "bond_order": 0.54, "charge": -0.63, "hydrogen_bonds_accepted": 0, "angle_from_the_leaving_atom": 97}, {"atoms": "Si6–F9", "group": "F", "length_ang": 1.72, "bond_order": 0.47, "charge": -0.58, "hydrogen_bonds_accepted": 1, "angle_from_the_leaving_atom": 91}, {"atoms": "Si6–F10", "group": "F", "length_ang": 1.672, "bond_order": 0.54, "charge": -0.63, "hydrogen_bonds_accepted": 0, "angle_from_the_leaving_atom": 95}, {"atoms": "Si6–O12", "group": "OH₂", "length_ang": 1.947, "bond_order": 0.36, "charge": -0.66, "hydrogen_bonds_accepted": 0, "angle_from_the_leaving_atom": 176}]}, {"point": "saddle 3", "what": "Between the two ends of its descents, H19 moves from O12 to O5.", "unstable_mode_per_cm": "383i", "that_mode_mostly_changes": ["O5–H19", "O12–H19"], "free_energy_at_25_C_kJ_per_mol": {"ωB97M-V": 19.7, "PBE0-D3(BJ)": 34.7, "r²SCAN-D4": 20.1, "LC-ωPBE-D3(BJ)": 25.6, "ωB97M-V in C-PCM": 49.9}, "energy_without_thermal_terms_by_ωB97M-V_kJ_per_mol": -55.4, "note": "By ωB97M-V, with the thermal terms, it lies under a neighbouring minimum, and so is no barrier from that side.", "centre": "Si6", "centre's_charge": 2.01, "centre's_neighbours": [{"atoms": "Si6–O5", "group": "O(Si), which leaves", "length_ang": 1.845, "bond_order": 0.43, "charge": -0.93, "hydrogen_bonds_accepted": 1}, {"atoms": "Si6–F7", "group": "F", "length_ang": 1.681, "bond_order": 0.51, "charge": -0.61, "hydrogen_bonds_accepted": 0, "angle_from_the_leaving_atom": 86}, {"atoms": "Si6–F8", "group": "F", "length_ang": 1.655, "bond_order": 0.56, "charge": -0.62, "hydrogen_bonds_accepted": 0, "angle_from_the_leaving_atom": 176}, {"atoms": "Si6–F9", "group": "F", "length_ang": 1.688, "bond_order": 0.51, "charge": -0.58, "hydrogen_bonds_accepted": 1, "angle_from_the_leaving_atom": 90}, {"atoms": "Si6–F10", "group": "F", "length_ang": 1.657, "bond_order": 0.54, "charge": -0.62, "hydrogen_bonds_accepted": 0, "angle_from_the_leaving_atom": 87}, {"atoms": "Si6–O13", "group": "OH₂", "length_ang": 1.915, "bond_order": 0.38, "charge": -0.67, "hydrogen_bonds_accepted": 0, "angle_from_the_leaving_atom": 87}], "other_changing_bonds": [{"atoms": "O5–H19", "length_ang": 1.247, "bond_order": 0.37}, {"atoms": "O12–H19", "length_ang": 1.174, "bond_order": 0.45}]}, {"point": "intermediate 3", "what": "an adduct", "molecules": "Si₂H₄O₃F₆ + H₃O⁺ + 2 H₂O", "free_energy_at_25_C_kJ_per_mol": {"ωB97M-V": 24.5, "PBE0-D3(BJ)": 39.5, "r²SCAN-D4": 29.6, "LC-ωPBE-D3(BJ)": 32.1, "ωB97M-V in C-PCM": 46.8}, "energy_without_thermal_terms_by_ωB97M-V_kJ_per_mol": -58.6, "centre": "Si6", "centre's_charge": 2.02, "centre's_neighbours": [{"atoms": "Si6–O5", "group": "OH(Si), which leaves", "length_ang": 2.02, "bond_order": 0.3, "charge": -0.85, "hydrogen_bonds_accepted": 0}, {"atoms": "Si6–F7", "group": "F", "length_ang": 1.653, "bond_order": 0.56, "charge": -0.62, "hydrogen_bonds_accepted": 0, "angle_from_the_leaving_atom": 87}, {"atoms": "Si6–F8", "group": "F", "length_ang": 1.658, "bond_order": 0.55, "charge": -0.62, "hydrogen_bonds_accepted": 0, "angle_from_the_leaving_atom": 85}, {"atoms": "Si6–F9", "group": "F", "length_ang": 1.646, "bond_order": 0.57, "charge": -0.62, "hydrogen_bonds_accepted": 0, "angle_from_the_leaving_atom": 176}, {"atoms": "Si6–F10", "group": "F", "length_ang": 1.661, "bond_order": 0.53, "charge": -0.62, "hydrogen_bonds_accepted": 0, "angle_from_the_leaving_atom": 83}, {"atoms": "Si6–O13", "group": "OH₂", "length_ang": 1.873, "bond_order": 0.41, "charge": -0.68, "hydrogen_bonds_accepted": 0, "angle_from_the_leaving_atom": 86}]}, {"point": "saddle 4", "what": "Between the two ends of its descents, Si6–O5 breaks.", "unstable_mode_per_cm": "45i", "that_mode_mostly_changes": ["O5–Si6"], "free_energy_at_25_C_kJ_per_mol": {"ωB97M-V": 29.8, "PBE0-D3(BJ)": 42.5, "r²SCAN-D4": 35.3, "LC-ωPBE-D3(BJ)": 38.7, "ωB97M-V in C-PCM": 49.4}, "energy_without_thermal_terms_by_ωB97M-V_kJ_per_mol": -50.3, "centre": "Si6", "centre's_charge": 2.08, "centre's_neighbours": [{"atoms": "Si6–O5", "group": "OH(Si), which leaves", "length_ang": 2.956, "bond_order": 0.04, "charge": -0.9, "hydrogen_bonds_accepted": 0}, {"atoms": "Si6–F7", "group": "F", "length_ang": 1.625, "bond_order": 0.6, "charge": -0.6, "hydrogen_bonds_accepted": 0, "angle_from_the_leaving_atom": 73}, {"atoms": "Si6–F8", "group": "F", "length_ang": 1.626, "bond_order": 0.59, "charge": -0.59, "hydrogen_bonds_accepted": 0, "angle_from_the_leaving_atom": 71}, {"atoms": "Si6–F9", "group": "F", "length_ang": 1.612, "bond_order": 0.61, "charge": -0.59, "hydrogen_bonds_accepted": 0, "angle_from_the_leaving_atom": 178}, {"atoms": "Si6–F10", "group": "F", "length_ang": 1.644, "bond_order": 0.59, "charge": -0.61, "hydrogen_bonds_accepted": 0, "angle_from_the_leaving_atom": 84}, {"atoms": "Si6–O13", "group": "OH₂", "length_ang": 1.841, "bond_order": 0.44, "charge": -0.69, "hydrogen_bonds_accepted": 0, "angle_from_the_leaving_atom": 84}]}, {"point": "the products' complex", "molecules": "SiH₂OF₄ + SiH₂O₂F₂ + H₃O⁺ + 2 H₂O", "free_energy_at_25_C_kJ_per_mol": {"ωB97M-V": 24.7, "PBE0-D3(BJ)": 34.0, "r²SCAN-D4": 29.4, "LC-ωPBE-D3(BJ)": 32.9, "ωB97M-V in C-PCM": 45.7}, "energy_without_thermal_terms_by_ωB97M-V_kJ_per_mol": -56.1, "centre": "Si6", "centre's_charge": 2.09, "centre's_neighbours": [{"atoms": "Si6–O5", "group": "OH(Si), which leaves", "length_ang": 3.724, "bond_order": 0, "charge": -0.88, "hydrogen_bonds_accepted": 1}, {"atoms": "Si6–F7", "group": "F", "length_ang": 1.615, "bond_order": 0.61, "charge": -0.59, "hydrogen_bonds_accepted": 0}, {"atoms": "Si6–F8", "group": "F", "length_ang": 1.616, "bond_order": 0.61, "charge": -0.58, "hydrogen_bonds_accepted": 0}, {"atoms": "Si6–F9", "group": "F", "length_ang": 1.614, "bond_order": 0.62, "charge": -0.59, "hydrogen_bonds_accepted": 0}, {"atoms": "Si6–F10", "group": "F", "length_ang": 1.65, "bond_order": 0.58, "charge": -0.62, "hydrogen_bonds_accepted": 0}, {"atoms": "Si6–O13", "group": "OH₂", "length_ang": 1.856, "bond_order": 0.44, "charge": -0.7, "hydrogen_bonds_accepted": 0}]}], "barrier": {"at_25_C_kJ_per_mol": {"ωB97M-V": 40.4, "PBE0-D3(BJ)": 43.0, "r²SCAN-D4": 37.1, "LC-ωPBE-D3(BJ)": 44.7, "ωB97M-V in C-PCM": 57.7}, "range_over_the_methods_kJ_per_mol": 20.6, "that_range_as_percent_of_ωB97M-V's_barrier": 51, "by_ωB97M-V_it_runs": "from the separate reactants to saddle 1", "its_parts_by_ωB97M-V_kJ_per_mol": {"energy_in_a_vacuum": 49.8, "the_continuum": -85.1, "zero_point_energy": 16.5, "thermal_enthalpy": -2.1, "minus_T_times_entropy": 61.4}, "the_same_rise_by_the_structures'_B3LYP-D4_kJ_per_mol": 28.4}, "rates": [{"celsius": 25, "barrier_by_ωB97M-V_kJ_per_mol": 40.4, "log10_of_the_rate_per_second_with_1_mol_per_L_of_etchant_with_its_parts_together": {"ωB97M-V": 5.7, "PBE0-D3(BJ)": 5.3, "r²SCAN-D4": 6.3, "LC-ωPBE-D3(BJ)": 5.0, "ωB97M-V in C-PCM": 2.7}}, {"celsius": 80, "barrier_by_ωB97M-V_kJ_per_mol": 52.1, "log10_of_the_rate_per_second_with_1_mol_per_L_of_etchant_with_its_parts_together": {"ωB97M-V": 5.2, "PBE0-D3(BJ)": 4.8, "r²SCAN-D4": 5.6, "LC-ωPBE-D3(BJ)": 4.5, "ωB97M-V in C-PCM": 2.6}}], "another_path": {"mechanism": "associative: the centre takes a new group, and the bond breaks afterwards", "points": ["the reactants' complex", "saddle 1", "intermediate 1", {"point": "saddle 5", "what": "Between the two ends of its descents, H16 moves from O12 to O5.", "unstable_mode_per_cm": "433i", "that_mode_mostly_changes": ["O12–H16", "O5–H16"], "free_energy_at_25_C_kJ_per_mol": {"ωB97M-V": 32.9, "PBE0-D3(BJ)": 36.7, "r²SCAN-D4": 29.6, "LC-ωPBE-D3(BJ)": 36.4, "ωB97M-V in C-PCM": 55.5}, "energy_without_thermal_terms_by_ωB97M-V_kJ_per_mol": -36.0, "note": "By ωB97M-V, with the thermal terms, it lies under a neighbouring minimum, and so is no barrier from that side.", "centre": "Si6", "centre's_charge": 2.1, "centre's_neighbours": [{"atoms": "Si6–O5", "group": "OH(Si), which leaves", "length_ang": 1.855, "bond_order": 0.43, "charge": -0.91, "hydrogen_bonds_accepted": 0}, {"atoms": "Si6–F7", "group": "F", "length_ang": 1.628, "bond_order": 0.59, "charge": -0.56, "hydrogen_bonds_accepted": 1, "angle_from_the_leaving_atom": 87}, {"atoms": "Si6–F8", "group": "F", "length_ang": 1.61, "bond_order": 0.63, "charge": -0.58, "hydrogen_bonds_accepted": 0, "angle_from_the_leaving_atom": 88}, {"atoms": "Si6–F9", "group": "F", "length_ang": 1.644, "bond_order": 0.59, "charge": -0.61, "hydrogen_bonds_accepted": 0, "angle_from_the_leaving_atom": 179}, {"atoms": "Si6–F10", "group": "F", "length_ang": 1.618, "bond_order": 0.61, "charge": -0.57, "hydrogen_bonds_accepted": 0, "angle_from_the_leaving_atom": 87}], "other_changing_bonds": [{"atoms": "O5–H16", "length_ang": 1.179, "bond_order": 0.44}, {"atoms": "O12–H16", "length_ang": 1.245, "bond_order": 0.38}]}, {"point": "intermediate 4", "what": "an adduct", "molecules": "Si₂H₂O₂F₆ + H₃O⁺ + 3 H₂O", "free_energy_at_25_C_kJ_per_mol": {"ωB97M-V": 33.2, "PBE0-D3(BJ)": 38.2, "r²SCAN-D4": 31.9, "LC-ωPBE-D3(BJ)": 38.6, "ωB97M-V in C-PCM": 50.8}, "energy_without_thermal_terms_by_ωB97M-V_kJ_per_mol": -38.9, "centre": "Si6", "centre's_charge": 2.11, "centre's_neighbours": [{"atoms": "Si6–O5", "group": "OH(Si), which leaves", "length_ang": 1.903, "bond_order": 0.39, "charge": -0.87, "hydrogen_bonds_accepted": 0}, {"atoms": "Si6–F7", "group": "F", "length_ang": 1.62, "bond_order": 0.6, "charge": -0.56, "hydrogen_bonds_accepted": 1, "angle_from_the_leaving_atom": 86}, {"atoms": "Si6–F8", "group": "F", "length_ang": 1.604, "bond_order": 0.63, "charge": -0.58, "hydrogen_bonds_accepted": 0, "angle_from_the_leaving_atom": 87}, {"atoms": "Si6–F9", "group": "F", "length_ang": 1.636, "bond_order": 0.6, "charge": -0.61, "hydrogen_bonds_accepted": 0, "angle_from_the_leaving_atom": 178}, {"atoms": "Si6–F10", "group": "F", "length_ang": 1.611, "bond_order": 0.62, "charge": -0.57, "hydrogen_bonds_accepted": 0, "angle_from_the_leaving_atom": 85}]}, {"point": "saddle 6", "what": "Between the two ends of its descents, Si6–O5 breaks.", "unstable_mode_per_cm": "112i", "that_mode_mostly_changes": ["O5–Si6"], "free_energy_at_25_C_kJ_per_mol": {"ωB97M-V": 33.2, "PBE0-D3(BJ)": 42.6, "r²SCAN-D4": 36.1, "LC-ωPBE-D3(BJ)": 42.5, "ωB97M-V in C-PCM": 45.9}, "energy_without_thermal_terms_by_ωB97M-V_kJ_per_mol": -41.0, "note": "By ωB97M-V, with the thermal terms, it lies under a neighbouring minimum, and so is no barrier from that side.", "centre": "Si6", "centre's_charge": 2.12, "centre's_neighbours": [{"atoms": "Si6–O5", "group": "OH(Si), which leaves", "length_ang": 2.14, "bond_order": 0.26, "charge": -0.87, "hydrogen_bonds_accepted": 0}, {"atoms": "Si6–F7", "group": "F", "length_ang": 1.591, "bond_order": 0.64, "charge": -0.57, "hydrogen_bonds_accepted": 0, "angle_from_the_leaving_atom": 81}, {"atoms": "Si6–F8", "group": "F", "length_ang": 1.591, "bond_order": 0.65, "charge": -0.57, "hydrogen_bonds_accepted": 0, "angle_from_the_leaving_atom": 83}, {"atoms": "Si6–F9", "group": "F", "length_ang": 1.617, "bond_order": 0.62, "charge": -0.59, "hydrogen_bonds_accepted": 0, "angle_from_the_leaving_atom": 178}, {"atoms": "Si6–F10", "group": "F", "length_ang": 1.593, "bond_order": 0.64, "charge": -0.56, "hydrogen_bonds_accepted": 0, "angle_from_the_leaving_atom": 83}]}, "the products' complex"], "barrier_at_25_C_kJ_per_mol": {"ωB97M-V": 40.4, "PBE0-D3(BJ)": 43.0, "r²SCAN-D4": 37.1, "LC-ωPBE-D3(BJ)": 44.7, "ωB97M-V in C-PCM": 57.7}}, "net_reaction": {"about": "That bond's reaction with the neutral reagent, between separate molecules in the continuum with no explicit water, each at 1 mol/L but for water, which is pure. Against eight measured equilibria, ωB97M-V's net reactions are 28 kJ/mol (109%) too favourable for the four in which HF replaces a borate's OH, and 6 (47%) off on average for the rest. Against the NBS tables (Wagman et al., J. Phys. Chem. Ref. Data 11, Suppl. 2, 1982), ωB97M-V in SMD hydrates a lone HF 14 kJ/mol (43%) too weakly, and a water 4 kJ/mol (16%) too strongly, which by itself makes the side with HF too high.", "smiles": "F + O[Si](F)(F)O[Si](F)(F)F >> F[Si](F)(F)F + O[Si](O)(F)F", "free_energy_at_25_C_kJ_per_mol": {"ωB97M-V": -22.8, "PBE0-D3(BJ)": -21.1, "r²SCAN-D4": -25.5, "LC-ωPBE-D3(BJ)": -19.1, "CCSD(T)": -21.7, "ωB97M-V in C-PCM": -19.7}, "energy_without_thermal_terms_by_ωB97M-V_kJ_per_mol": -14.1}, "other_saddles_or_held_points": {"about": "These are the structures' own B3LYP-D4 energies, with no thermal terms, above the reactants' complex. None is on the paths above.", "list": [{"between": ["the products' complex", "intermediate 1"], "is_a_saddle": true, "energy_kJ_per_mol": 30.9, "changing_bonds_ang": ["O–Si 2.50", "O–H 1.55"]}]}, "starts_in_the_search": 9973, "series": ["SiF₃ bound to another Si through O, in which what changes is the group that leaves", "SiF₃–OSi(OH)F₂ with each etchant"], "structures_ang": {"the separate cluster": ["O -0.432 1.867 -1.147", "Si -0.924 0.371 -0.871", "F -2.399 0.310 -0.282", "F -0.963 -0.514 -2.192", "O 0.076 -0.316 0.177", "Si 1.107 -0.892 1.232", "F 1.940 -2.084 0.618", "F 0.362 -1.435 2.514", "F 2.125 0.220 1.701", "H -0.892 2.473 -1.750"], "the reactants' complex": ["O 0.217 -1.969 0.525", "Si -0.198 -0.998 1.724", "F 0.196 -1.670 3.106", "F -1.772 -0.751 1.765", "O 0.517 0.440 1.651", "Si 1.178 1.878 1.712", "F 0.491 2.903 0.729", "F 1.027 2.482 3.168", "F 2.725 1.828 1.402", "F 1.581 1.025 -1.241", "O -0.933 0.693 -1.745", "O -2.464 1.678 0.026", "O 2.563 -1.090 -0.756", "O -1.221 -1.922 -1.679", "H -0.338 -2.030 -0.310", "H 2.807 -1.582 -1.558", "H -0.851 -2.400 -2.440", "H -1.524 1.100 -0.996", "H -1.081 -0.305 -1.766", "H -2.130 2.511 0.396", "H -2.565 1.083 0.787", "H 2.032 0.091 -1.058", "H 0.035 0.848 -1.530", "H 1.847 -1.606 -0.323", "H -2.137 -2.236 -1.588"], "saddle 1": ["O 0.052 2.241 1.219", "Si 1.419 1.421 1.170", "F 2.590 2.422 1.572", "F 1.463 0.254 2.257", "O 1.758 0.757 -0.249", "Si 2.327 0.361 -1.687", "F 2.935 -1.097 -1.841", "F 3.669 1.243 -1.813", "F 1.529 0.892 -2.953", "F 0.424 -0.963 -1.666", "O -1.518 -1.352 1.884", "O -2.150 0.923 0.537", "O -1.608 0.381 -1.886", "O 0.335 -2.295 0.369", "H -0.817 1.814 0.975", "H -0.737 -0.192 -1.823", "H -1.166 -1.129 2.763", "H -2.235 -1.989 2.047", "H -0.414 -1.945 0.976", "H -3.025 1.292 0.739", "H -2.056 0.087 1.064", "H -1.396 1.203 -2.365", "H -1.880 0.634 -0.920", "H 0.358 -1.738 -0.522", "H 0.143 -3.225 0.153"], "intermediate 1": ["O 0.088 1.835 0.083", "Si 1.321 1.665 -0.949", "F 2.350 2.850 -0.676", "F 0.796 1.880 -2.439", "O 2.123 0.295 -0.796", "Si 2.063 -1.337 -1.072", "F 1.404 -2.329 0.054", "F 2.563 -1.935 -2.496", "F 3.570 -1.571 -0.405", "F 0.479 -1.185 -1.763", "O -0.708 -1.600 1.749", "O -0.063 0.764 2.435", "O -1.811 -1.084 -0.563", "O -2.413 1.444 -0.633", "H -0.867 1.782 -0.223", "H -0.965 -1.143 -1.096", "H -1.117 -2.179 2.415", "H 0.047 1.239 1.541", "H 0.078 -2.071 1.406", "H -0.303 -0.220 2.229", "H 0.795 0.785 2.901", "H -2.117 -0.113 -0.595", "H -1.531 -1.293 0.387", "H -2.701 1.774 -1.501", "H -3.081 1.747 0.005"], "saddle 2": ["O 1.841 1.778 -0.247", "Si 1.371 0.834 -1.480", "F 2.596 0.605 -2.479", "F 0.281 1.604 -2.358", "O 0.818 -0.516 -0.858", "Si 0.124 -1.973 -1.349", "F -0.171 -2.298 0.308", "F -1.251 -2.810 -1.663", "F 1.332 -3.048 -1.478", "F 0.145 -1.461 -2.942", "O -1.967 1.203 1.064", "O 0.442 1.257 2.008", "O -2.052 -0.202 -1.022", "O 0.982 -1.199 2.297", "H 2.253 2.645 -0.391", "H -1.017 1.250 1.437", "H -1.992 0.632 0.183", "H -2.252 2.111 0.851", "H 0.536 -1.651 1.513", "H 0.571 1.832 2.781", "H 1.039 1.588 1.289", "H -2.829 -0.785 -1.004", "H -2.161 0.342 -1.820", "H 0.592 -1.556 3.117", "H 0.770 -0.181 2.241"], "intermediate 2": ["O 0.551 -2.792 -0.227", "Si -0.542 -1.983 -1.118", "F 0.012 -1.821 -2.610", "F -1.853 -2.883 -1.299", "O -0.834 -0.611 -0.407", "Si -1.508 0.943 -0.629", "F -0.011 1.651 -1.099", "F -3.054 0.560 -0.147", "F -1.122 1.387 0.987", "F -1.892 0.711 -2.240", "O 2.012 -1.054 1.240", "O -2.170 2.766 -0.796", "O 0.125 -0.069 2.640", "O 2.308 0.739 -0.554", "H 0.867 -3.675 -0.479", "H -0.385 0.514 1.987", "H 2.234 0.025 0.192", "H 1.616 -1.836 0.776", "H 2.817 -1.357 1.694", "H -1.699 3.338 -1.427", "H -3.119 2.847 -0.997", "H 0.457 0.497 3.363", "H 0.932 -0.475 2.137", "H 2.867 1.472 -0.233", "H 1.390 1.107 -0.755"], "saddle 3": ["O 2.351 0.392 -0.607", "Si 1.488 -0.960 -0.413", "F 2.298 -2.078 0.373", "F 1.299 -1.522 -1.891", "O -0.011 -0.795 0.195", "Si -0.390 -0.106 1.864", "F 1.275 0.045 2.036", "F -0.673 0.435 3.403", "F -0.569 1.431 1.189", "F -1.970 -0.533 1.602", "O -1.146 1.905 -1.326", "O -1.916 -0.924 -1.289", "O -0.151 -1.882 2.539", "O 1.051 2.127 -2.430", "H 2.604 0.914 0.173", "H -0.957 1.775 -0.357", "H -0.191 2.017 -1.829", "H -1.563 1.072 -1.631", "H -0.997 -0.914 -0.560", "H -1.785 -1.572 -2.007", "H -2.728 -1.180 -0.813", "H -0.939 -2.314 2.912", "H 0.581 -2.021 3.166", "H 1.357 3.049 -2.446", "H 1.681 1.640 -1.855"], "intermediate 3": ["O 1.924 -0.015 1.524", "Si 0.722 -1.062 1.744", "F 0.277 -1.153 3.260", "F 1.166 -2.532 1.331", "O -0.542 -0.665 0.788", "Si -1.922 0.771 1.128", "F -2.485 -0.169 2.365", "F -2.812 -0.030 -0.018", "F -2.991 2.005 1.338", "F -0.712 1.427 2.059", "O 1.253 -0.213 -2.484", "O 1.475 1.559 -0.680", "O -1.129 1.679 -0.306", "O -0.631 -1.741 -1.540", "H 2.770 -0.068 1.999", "H -0.438 -2.695 -1.561", "H -0.638 -1.140 -0.115", "H 0.525 -0.846 -2.157", "H 2.078 -0.725 -2.581", "H 1.402 0.519 -1.764", "H 1.987 2.361 -0.876", "H -1.517 1.499 -1.179", "H -0.130 1.706 -0.418", "H -1.486 -1.629 -1.992", "H 1.854 1.155 0.135"], "saddle 4": ["O 2.322 -0.574 0.866", "Si 1.339 -1.555 1.711", "F 1.141 -1.038 3.202", "F 2.049 -2.975 1.885", "O -0.091 -1.671 1.007", "Si -1.896 0.639 1.388", "F -2.824 -0.618 0.940", "F -0.354 1.141 1.501", "F -2.852 1.928 1.540", "F -1.906 0.152 2.958", "O 1.580 0.201 -1.575", "O 0.210 2.420 -1.407", "O -1.643 0.872 -0.421", "O -0.221 -1.661 -1.681", "H 3.269 -0.496 1.071", "H 0.011 -2.468 -2.170", "H -0.175 -1.759 0.020", "H 0.862 -0.505 -1.738", "H 1.943 0.000 -0.663", "H 1.116 1.102 -1.532", "H 0.020 2.872 -2.247", "H -0.991 1.546 -0.795", "H -2.377 0.732 -1.042", "H -1.095 -1.390 -2.008", "H 0.561 3.102 -0.808"], "the products' complex": ["O 2.294 -0.703 0.665", "Si 1.516 -1.888 1.444", "F 1.117 -1.478 2.928", "F 2.490 -3.135 1.637", "O 0.228 -2.277 0.560", "Si -2.007 0.619 1.259", "F -2.746 -0.745 0.810", "F -0.403 0.653 1.455", "F -2.766 2.043 1.292", "F -2.288 0.328 2.859", "O 0.134 2.721 -1.104", "O -0.506 -1.037 -1.804", "O -1.759 0.921 -0.555", "O 1.501 0.546 -1.573", "H 3.212 -0.473 0.890", "H 1.865 0.181 -0.717", "H -0.485 -2.838 0.906", "H 0.038 3.327 -1.859", "H 0.415 3.272 -0.354", "H 1.065 1.442 -1.377", "H -0.300 -1.688 -1.096", "H -1.157 1.688 -0.778", "H -1.406 0.142 -1.082", "H 0.739 -0.091 -1.815", "H -0.791 -1.530 -2.589"], "saddle 5": ["O 0.731 2.315 0.411", "Si 0.805 1.510 -0.956", "F -0.514 1.664 -1.839", "F 1.971 2.147 -1.830", "O 1.028 -0.115 -0.849", "Si 2.349 -1.053 0.055", "F 1.176 -1.611 1.036", "F 2.605 -1.873 -1.307", "F 3.520 -1.859 0.882", "F 3.043 0.382 0.332", "O -2.710 -0.586 -0.499", "O -0.526 -1.488 -2.103", "O -0.885 1.715 2.435", "O -1.365 -0.700 1.606", "H 0.119 2.102 1.168", "H 0.293 -0.799 -1.467", "H -2.966 0.326 -0.713", "H -1.935 -0.628 0.717", "H -2.107 -0.865 -1.218", "H -0.387 -2.440 -1.947", "H -0.429 -1.346 -3.063", "H -1.674 2.281 2.503", "H -0.454 1.758 3.306", "H -1.202 0.237 1.964", "H -0.487 -1.075 1.377"], "intermediate 4": ["O 0.877 2.316 0.460", "Si 0.903 1.554 -0.928", "F -0.403 1.785 -1.808", "F 2.113 2.121 -1.785", "O 1.039 -0.093 -0.850", "Si 2.336 -1.147 0.061", "F 1.115 -1.652 0.999", "F 2.546 -1.919 -1.329", "F 3.459 -2.018 0.871", "F 3.062 0.260 0.362", "O -2.632 -0.346 -0.558", "O -0.616 -1.406 -2.159", "O -0.801 1.802 2.443", "O -1.394 -0.585 1.586", "H 0.239 2.139 1.207", "H 0.344 -0.670 -1.428", "H -2.060 -0.755 -1.245", "H -1.937 -0.485 0.674", "H -3.458 -0.856 -0.557", "H -0.503 -2.367 -2.055", "H -0.558 -1.231 -3.115", "H -1.559 2.410 2.500", "H -0.386 1.815 3.323", "H -1.191 0.340 1.950", "H -0.534 -1.011 1.382"], "saddle 6": ["O 0.305 2.598 -1.168", "Si 1.562 1.641 -1.380", "F 2.045 1.804 -2.887", "F 2.815 2.033 -0.482", "O 1.267 0.061 -1.064", "Si 1.971 -1.101 0.589", "F 0.965 -2.156 -0.050", "F 3.381 -0.895 -0.120", "F 2.468 -2.006 1.833", "F 1.403 0.128 1.428", "O -2.053 -0.334 0.400", "O -0.978 -0.864 -1.961", "O -1.268 2.102 0.931", "O -1.112 -1.948 2.138", "H -0.297 2.475 -0.381", "H 0.423 -0.337 -1.471", "H -1.671 -0.995 1.096", "H -1.683 -0.567 -0.505", "H -1.746 0.603 0.632", "H -1.370 -0.364 -2.698", "H -0.982 -1.797 -2.237", "H -2.015 2.715 1.033", "H -0.767 2.161 1.763", "H -0.893 -2.807 1.739", "H -1.770 -2.149 2.824"]}, "run_times": ["search by a learned potential (OrbMol-v2) plus a model of solvation (25 atoms): 766 s on 32 vCPUs (AMD EPYC).", "convergence of saddles, with the descents to their ends, by B3LYP-D4 in C-PCM water, in PySCF, 7 runs (25 atoms): 512 to 1,275 s each on 8 vCPUs (AMD EPYC, Intel Xeon).", "relaxation of the lowest candidates by B3LYP-D4 in C-PCM water, in PySCF, 7 runs (25 atoms): 311 to 684 s each on 8 vCPUs (AMD EPYC, Intel Xeon).", "vibrations by B3LYP-D4 in C-PCM water, in PySCF, 13 runs (25 atoms): 744 to 1,709 s each on 16 vCPUs (AMD EPYC, Intel Xeon).", "def2-TZVPD single points in PySCF, in four functionals in SMD water, and in ωB97M-V also in C-PCM and a vacuum, 14 runs (25 atoms): 487 to 800 s each on 8 vCPUs (AMD EPYC, Intel Xeon).", "search by a learned potential (OrbMol-v2) plus a model of solvation, 4 runs (2 to 10 atoms): 11 to 264 s each on 4 vCPUs (AMD EPYC, Intel Xeon).", "relaxation of the lowest candidates by B3LYP-D4 in C-PCM water, in PySCF, 9 runs (2 to 15 atoms): 12 to 411 s each on 4 vCPUs (AMD EPYC, Intel Xeon).", "vibrations by B3LYP-D4 in C-PCM water, in PySCF, 5 runs (2 to 15 atoms): 7 to 311 s each on 4 vCPUs (AMD EPYC).", "search by a learned potential (OrbMol-v2) plus a model of solvation, 2 runs (15 atoms): 225 to 392 s each on 16 vCPUs (AMD EPYC, Intel Xeon).", "def2-TZVPD single points in PySCF, in four functionals in SMD water, and in ωB97M-V also in C-PCM and a vacuum, 5 runs (2 to 15 atoms): 11 to 170 s each on 4 vCPUs (AMD EPYC, Intel Xeon)."]}